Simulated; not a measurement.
{"title": "Selective deposition: MoF₆ [molybdenum hexafluoride] on a layer of the inhibitor SiMe₃(NMe₂) [(dimethylamino)trimethylsilane] on bare W(110)", "layer": {"each_molecule_binds_by": "SiMe₃(NMe₂) → SiC₅H₁₄N* + ½ H₂", "molecules_in_the_full_cell": 3, "molecules_per_nm2": 2.0, "note": "The layer is taken as given here, whether or not it would form and last at a process's temperature."}, "notation": "A star marks what is bound to the surface, and an inhibitor's group is written as its formula in square brackets.", "series": [{"series": "Selective deposition: MoF₆ [molybdenum hexafluoride] on a layer of SiMe₃(NMe₂) [(dimethylamino)trimethylsilane] on each surface", "what_changes": "the surface"}, {"series": "Selective deposition: each precursor on a layer of SiMe₃(NMe₂) [(dimethylamino)trimethylsilane] on bare W(110)", "what_changes": "the precursor"}, {"series": "Selective deposition: MoF₆ [molybdenum hexafluoride] on a layer of each inhibitor on bare W(110)", "what_changes": "the inhibitor"}], "method": {"slab": "The slab was cut from the bulk crystal, with 4 atomic layers. The lowest 2 are held at the bulk's places. Its pattern was then repeated in a wider cell. Learned potentials proposed the layer's packing. For this record DFT relaxed all but the 42 held atoms of the slab's 147 (W₈₄Si₃C₁₅H₄₂N₃), in a periodic cell of 12.94 by 12.94 Å at 118° (1.48 nm²) that is 27.5 Å high. Those atoms and that height are the full layer's.", "dft": "Plane-wave PAW DFT, with a cutoff of 570 eV (around which the plane waves fade out), a 2×2 mesh of k-points shifted from Γ by 0.5 and 0.5 of a step, Gaussian smearing of 0.2 eV and a dipole correction. Each gas is one molecule in a box, at the same cutoff. Structures were converged on r²SCAN+rVV10's own forces, to 0.05 eV/Å, or at worst 0.1, unless a doubt says otherwise, by our optimiser, in which a learned potential only chooses the next point. Each energy is then a single point with a search for lower electronic states, magnetic ones included. The values in optB88-vdW and rev-vdW-DF2 are such single points on r²SCAN+rVV10's structures, and not those methods' own minima or saddles.", "search": "The structures were proposed by the potential PET-MAD (PET-MAD-S 1.6, learned from r²SCAN without spin), with D3(BJ) added. For binding, the whole precursor was dropped on the layer from up to 32 starts, and the lowest were briefly annealed with the layer. A reaction's own start counts as bound too, unless the potential's way in to it has a hump that would hinder it. A lower start behind such a hump is noted, or listed as a reaction if it binds by over 1.8 eV. Each search's energies count from the lowest, in DFT, of a few forms of the layer alone, among them any lower one that it had itself made. These reactions were searched, unless a note says otherwise: the sort that is fastest on the clean face and up to two others, at the roomiest places that the layer leaves, and the likeliest of a few sorts of attack on the inhibitor. For each, the precursor was lowered into the layer from up to 32 starts, held with its bonds half made, and annealed. The lowest structures were climbed to saddles, or scanned along those bonds. Where the top was low, the precursor was also drawn back out by stages, to look for a higher point on its way in. DFT then converged the best path's top and its products, but didn't follow the path between them. A saddle has a negative curvature in DFT along the reacting bonds, and may have soft unstable motions besides. Where none was reached, the top is a structure that springs held, without the springs' energy, which can lie above or below the true saddle. Where the way in has a top too, the values are for the one whose free energy at 500 K is estimated to be higher, and each rate takes whichever is higher by its own method and temperature. A second learned potential also annealed some of the best structures, and its structure is used where DFT found that clearly lower. A lower pose or path, or another reaction altogether, may exist.", "warnings": "The optimiser's points go through the program's interface for dynamics, which can warn of a trajectory's energy whenever the search jumps to an unrelated structure. A real change of electronic state at a given structure shows against its single point, and is then listed as a doubt.", "states": "All of these are r²SCAN+rVV10's, unless a key names another method. An atom's number is its place in the cell, and a bonded neighbour is any atom within about 1.3 times the sum of the covalent radii, which at a saddle can be a mere contact. Energies count from the surface before the step, with any arriving gas far away. Atoms' moments are Hirshfeld's. The dipole is the whole cell's, and is positive where its positive end is on top. The room above a site is the mean distance to the inhibitors' nearest heavy atom from points 1.5, 3 and 4.5 Å above it, each counted up to 6 Å. Positions are those of the precursor and the atoms that hold it, with the vacuum along +z.", "rates": "Rates are by transition-state theory, from each named method's energies on r²SCAN+rVV10's structures, with a value for each temperature. The spread is the range of the methods' logarithms. rev-vdW-DF2 and optB88-vdW are close kin, so their agreement shows little. Gases are ideal, with their translation, rigid rotation, symmetry number and spin. Estimated vibrations come from a rule of ours, which turns a gas's rigid motions into soft vibrations and is fitted to calculated ones, so their prefactors are only typical ones. On 919 calculated states, most of them outside that fit, it misses the free energy's thermal part by 12% on average (about 13-fold in a rate at 280 °C), and by far more with bulky ligands, so it's shifted to match a like calculated state where there is one. Every site is taken to cover 0.2 nm², to match the calculated one, to ignore its neighbours and to trap each molecule that strikes it while it's empty. Desorption follows from that by detailed balance. “At once” marks a constant over kT/h, about 10¹³ s⁻¹, where this theory fails and no spread is given. A reaction's rate is how fast an unreacted site is converted for good, if that were its only reaction. A product can fall back until its by-product leaves, or until a further step uses it up, which is assumed to take a second. Only the time that a site spends unreacted is counted, so a rate can exceed that step's. A reaction with no barrier, whose product lies below the bound molecule, is taken straight from the gas, with no wait as that molecule, so its rate is an upper limit. The rate includes the wait for a molecule, so it can't exceed the collisions, and methods that all reach that limit may still differ on the barrier. Tunnelling, other conformers and a weakly bound molecule's free gliding are left out, so the spread isn't the whole error. These are single steps on an ideal face, and not rates of growth."}, "known_errors": ["This method's transition states missed our check against measurements: r²SCAN+rVV10 put 18 of 19, mostly of small molecules on silicon and metals, lower against the gas than experiments do, and was off by 0.38 eV on average (76% of their mean size, or 3.7 decades in a rate at 250 °C), and rev-vdW-DF2 by 0.30 eV (59%). A second check judged r²SCAN+rVV10's mean errors by pass marks that we fixed beforehand. Its measurements are mostly of small molecules, and its desorptions mostly of weakly bound ones, near 200 K. The 55 free-energy barriers to desorption from metals were 22% off, mostly too high, which passes, but is no better than guessing one value for all (rev-vdW-DF2 was 30% off, mostly too low, and misses). Without Au and Ag r²SCAN+rVV10's error is 32%, which would miss. The 31 on bare oxides and graphite were 18% off, which passes (rev-vdW-DF2 was 29% off, and misses). The 20 prefactors of desorption were 1.5 decades off, mostly too high, which only just passes, but is no better than guessing one value for all. The 16 free-energy barriers to a first reaction on metals were 26% off, mostly too low, which misses (rev-vdW-DF2 was 26% off, mostly too low, and misses). The 14 free-energy barriers to a layer's decomposition on metals were 51% off, mostly too high, which misses, and is no better than guessing one value for all (rev-vdW-DF2 was 50% off, and misses). The worst was four times too high, in a perfect layer that left its fragments no free site, and 3 more layers gave no value. The 10 chances that a precursor reacts at a collision were 4.2 decades off, too high in 8, which misses, and is no better than guessing one value for all (rev-vdW-DF2 was 4.0 decades off, too high in 8, and misses). About half of those references are our estimates from the dose that saturates a face, whereas the calculation is for its best site. The 12 chances that H₂ or CH₄ reacts at a collision with a metal were 1.6 decades off, too high in 12, which passes (rev-vdW-DF2 was 1.0 decades off, too high in 10, and passes). The 43 full layers' densities were 27% off, which misses. On metals the outcome was right for 42 of 43 molecules that react on heating, and 18 of 27 that leave whole, which misses. Another 5 of its slowest cases hadn't ended. No rate was checked for a precursor of Mo, Ru or Hf, on a native oxide, or for any precursor on a layer.", "The layer is one packing in a small periodic cell, on an ideal slab, and a missing molecule repeats in every cell. A real layer has a range of gaps, and boundaries and dirt, and can spread aside to make room. A co-reactant can also change it, as by hydrolysing a silane's remaining ligands. So these numbers don't say whether a real film grows. No barrier in a layer has been checked against a measurement.", "Forty cases on layers were searched again, from another seed and with twice the effort. In r²SCAN+rVV10, 76 bound states moved by 0.06 eV on average (5% of the binding), and three were lower by 0.2 to 0.9 eV. 126 reactions' tops moved by 0.15 eV (13% of their mean distance from the gas's level): 12 were lower by 0.2 to 1.3 eV, and 14 higher by 0.2 to 1.0. So the fastest rate at 250 °C moved over a hundredfold on 17 of 75 faces. Both searches share their potentials and their rules for sites, and can miss the same path.", "Outside the rates, energies are electronic ones, extrapolated to no smearing, with no zero-point, thermal or entropy terms and no spin–orbit coupling. They hold for this slab and coverage, and the slab's size wasn't varied for this case.", "These are calculated steps on ideal slabs, and no forecast of whether or where a film grows, even where the methods agree. A rule that we built on such steps called 22 of 50 published cases of selective deposition rightly (44%), where always saying “no selectivity” gets 25."], "on_the_full_layer": {"the_layer_alone": {"room_above_the_roomiest_site_Å": 2.4, "work_function_eV": 2.84, "dipole_e_Å": 1.8}, "binding": {"value": {"quantity": "adsorption energy of the whole precursor, which is negative where it binds", "eV": {"r²SCAN+rVV10": -2.62, "optB88-vdW": -2.12, "rev-vdW-DF2": -1.82}, "agreement": "The slab's 3 methods with dispersion agree on the sign, and span 0.80 eV, or 31% of r²SCAN+rVV10's value."}, "held_by": "bonding of its F to the face's W", "shortest_distances_Å": {"its F to the face's W": 2.07}, "height_of_its_Mo_above_the_undisturbed_layer's_highest_heavy_atom_Å": -0.6, "bader_charge_of_the_bound_molecule_e": -1.55}, "reactions": [{"sort": "scission of its Mo–F bond", "equation": "MoF₆ → MoF₅* + F*", "outcome": "DFT converged a saddle. That top lies below the bound precursor, so no barrier from there was found.", "doubts": ["Some of these results are doubtful; see the notes after them."], "values": [{"quantity": "energy of the saddle, from the layer and the gas apart", "eV": {"r²SCAN+rVV10": -3.72, "optB88-vdW": -3.19, "rev-vdW-DF2": -2.91}, "agreement": "The slab's 3 methods with dispersion agree on the sign, and span 0.81 eV, or 22% of r²SCAN+rVV10's value."}, {"quantity": "that top less the same reaction's on the clean face, each from its own reactants apart, in its own cell and at its own best site, which needn't be the same one", "eV": {"r²SCAN+rVV10": -0.48, "optB88-vdW": -0.49, "rev-vdW-DF2": -0.3}, "agreement": "The slab's 3 methods with dispersion agree on the sign, and span 0.19 eV, or 40% of r²SCAN+rVV10's value."}, {"quantity": "reaction energy with all the products on the surface, from the layer and the gas apart", "eV": {"r²SCAN+rVV10": -4.64, "optB88-vdW": -3.99, "rev-vdW-DF2": -3.72}, "agreement": "The slab's 3 methods with dispersion agree on the sign, and span 0.92 eV, or 20% of r²SCAN+rVV10's value."}], "states": [{"state": "the reaction's top", "energy_eV": -3.72, "lengths_Å": {"Mo148–F150": 2.87, "F150–W82": 1.98}, "height_of_its_Mo_above_the_undisturbed_layer's_highest_heavy_atom_Å": -2.6, "bonded_neighbours_Å": {"W82": "F150 1.98, 10 W at 2.69 to 3.22, Mo148 3.27", "Mo148": "F152 1.89, F153 1.98, F154 1.99, F149 2.00, F151 2.30, W65 2.60, W66 2.88, W71 2.91, W82 3.27", "F150": "W82 1.98"}, "bader_charges_e": {"W82": 0.48, "Mo148": 1.8, "F150": -0.73}, "work_function_eV": 3.77, "dipole_e_Å": 1.06}, {"state": "the products on the surface", "energy_eV": -4.64, "lengths_Å": {"Mo148–F150": 3.68, "F150–W82": 2.11}, "height_of_its_Mo_above_the_undisturbed_layer's_highest_heavy_atom_Å": -2.6, "bonded_neighbours_Å": {"W82": "F150 2.11, 10 W at 2.65 to 3.23, Mo148 3.18", "Mo148": "F152 1.92, F154 1.96, F151 2.05, F153 2.05, F149 2.09, W65 2.67, W66 2.70, W71 2.96, W82 3.18", "F150": "W77 2.11, W82 2.11"}, "bader_charges_e": {"W82": 0.35, "Mo148": 1.79, "F150": -0.73}, "moments_muB": {"cell": 0.9, "W82": -0.02, "Mo148": 0.82, "F150": 0.0}, "work_function_eV": 3.81, "dipole_e_Å": 1.02}], "positions_Å": {"the reaction's top": "W65 2.13 6.48 12.64; W66 -0.62 8.22 12.75; W70 4.57 7.69 12.65; W71 1.87 9.26 12.67; W82 -0.41 5.53 12.76; Mo148 1.19 7.47 14.86; F149 2.03 9.29 14.75; F150 -0.83 5.44 14.69; F151 3.44 7.14 14.49; F152 1.54 5.79 15.64; F153 -0.61 8.31 14.93; F154 1.41 7.98 16.77"}, "notes_on_the_results": {"doubts": ["Its saddle wasn't followed down to the reactants and the products.", "The search moved inhibitors by up to 2.0 Å across the face, and the energies include that. No barrier to those moves was calculated, so the layer may block more than this shows."]}}], "not_searched": ["No further reaction was searched, since in the learned potential the precursor reacts freely with the face itself."], "rates": {"celsius": [250, 400, 550], "gas_pressure_Pa": 10, "log10_collisions_with_a_site_per_second": [4.2, 4.1, 4.1], "the_whole_molecule": {"vibrations": "estimated", "entropy_of_adsorption_J_per_mol_K_at_400_C_and_1_bar": -166, "desorption": {"log10_prefactor_per_second_at_400_C": 16.6, "arrhenius_activation_energy_eV_at_400_C": {"r²SCAN+rVV10": 2.51, "rev-vdW-DF2": 1.71, "optB88-vdW": 2.01}, "log10_rate_constant_per_second": {"r²SCAN+rVV10": [-7.6, -2.2, 1.2], "rev-vdW-DF2": [0.0, 3.8, 6.1], "optB88-vdW": [-2.8, 1.5, 4.3], "spread": [7.6, 6.0, 4.9]}}, "log10_share_of_sites_taken_if_it_did_not_react": {"r²SCAN+rVV10": [0.0, 0.0, 0.0], "rev-vdW-DF2": [0.0, -0.2, -2.0], "optB88-vdW": [0.0, 0.0, -0.4], "spread": [0.0, 0.2, 2.0]}}, "reactions": [{"equation": "MoF₆ → MoF₅* + F*", "vibrations": "estimated", "over_its_transition_state_from_the_bound_molecule": {"log10_rate_constant_per_second": {"r²SCAN+rVV10": ["at once", "at once", "at once"], "rev-vdW-DF2": ["at once", "at once", "at once"], "optB88-vdW": ["at once", "at once", "at once"]}}, "log10_reverse_rate_constant_per_second": {"r²SCAN+rVV10": [3.9, 5.9, 7.3], "rev-vdW-DF2": [4.9, 6.7, 7.9], "optB88-vdW": [5.0, 6.8, 8.0], "spread": [1.1, 0.9, 0.7]}, "log10_chance_that_a_colliding_molecule_reacts_before_it_leaves": {"r²SCAN+rVV10": [0.0, 0.0, 0.0], "rev-vdW-DF2": [0.0, 0.0, 0.0], "optB88-vdW": [0.0, 0.0, 0.0], "spread": [0.0, 0.0, 0.0]}, "log10_rate_per_site_per_second": {"r²SCAN+rVV10": [4.2, 4.1, 4.1], "rev-vdW-DF2": [4.2, 4.1, 4.1], "optB88-vdW": [4.2, 4.1, 4.1], "spread": [0.0, 0.0, 0.0]}}]}}, "run_times": ["annealing of the layer with the learned potential PET-MAD and D3(BJ), 2 runs (126 to 147 atoms): 424 to 437 s each on 16 vCPUs (AMD EPYC).", "search for the precursor's poses on the layer with the learned potential PET-MAD and D3(BJ), 2 runs (133 to 154 atoms): 601 to 648 s each on 16 vCPUs (AMD EPYC).", "search for the precursor's reaction in the layer with the learned potential PET-MAD and D3(BJ), 2 runs (133 to 154 atoms): 1,893 to 3,120 s each on 16 vCPUs (Intel Xeon).", "r²SCAN+rVV10 relaxation of a molecule in the DFT code, with the learned potential PET-MAD choosing the steps (7 atoms): 32 s on 8 vCPUs (AMD EPYC).", "r²SCAN+rVV10 single point of a molecule in the DFT code, with a search for lower electronic states (7 atoms): 32 s on 8 vCPUs (AMD EPYC).", "r²SCAN+rVV10 relaxation, with the learned potential PET-MAD choosing the steps, 8 runs (126 to 154 atoms): 166 to 790 s each on 16 vCPUs (AMD EPYC, Intel Xeon).", "anneals by molecular dynamics, and relaxations with a learned potential, and not DFT, 4 runs (133 to 154 atoms): 147 to 187 s each on one shared H100.", "r²SCAN+rVV10 single point, with a search for lower electronic states, 9 runs (126 to 154 atoms): 979 to 4,529 s each on 16 vCPUs (AMD EPYC, Intel Xeon).", "r²SCAN+rVV10 relaxation, with the learned potential PET-MAD choosing the steps, 3 runs (133 to 154 atoms): 1,302 to 2,246 s each on 32 vCPUs (Intel Xeon).", "r²SCAN+rVV10 single point, with a search for lower electronic states, 4 runs (133 to 154 atoms): 527 to 1,245 s each on 32 vCPUs (Intel Xeon).", "r²SCAN+rVV10 search for a saddle in the DFT code, with the learned potential PET-MAD choosing the steps, 2 runs (133 to 154 atoms): 752 to 4,111 s each on 16 vCPUs (AMD EPYC, Intel Xeon).", "rev-vdW-DF2 single point, with a search for lower electronic states, 5 runs (126 to 154 atoms): 494 to 2,041 s each on 16 vCPUs (AMD EPYC, Intel Xeon).", "optB88-vdW single point, with a search for lower electronic states, 5 runs (126 to 154 atoms): 369 to 1,534 s each on 16 vCPUs (AMD EPYC, Intel Xeon).", "rev-vdW-DF2 single point of a molecule in the DFT code, with a search for lower electronic states (7 atoms): 16 s on 8 vCPUs (AMD EPYC).", "optB88-vdW single point of a molecule in the DFT code, with a search for lower electronic states (7 atoms): 19 s on 8 vCPUs (AMD EPYC).", "rev-vdW-DF2 single point, with a search for lower electronic states, 4 runs (133 to 154 atoms): 269 to 996 s each on 32 vCPUs (AMD EPYC).", "optB88-vdW single point, with a search for lower electronic states, 4 runs (133 to 154 atoms): 431 to 785 s each on 32 vCPUs (AMD EPYC, Intel Xeon).", "r²SCAN+rVV10 search for a saddle in the DFT code, with the learned potential PET-MAD choosing the steps (133 atoms): 2,770 s on 32 vCPUs (AMD EPYC)."]}